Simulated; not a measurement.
{"material": "amorphous SiO₂/largely crystalline HfO₂ with an oxide layer of 50% Gd and 50% Yb", "family": "dipole layers between amorphous silica and largely crystalline hafnia", "design": {"dopant": "Gd", "codopant": "Yb", "share": 50}, "added_cations_1e14_per_cm2": {"Gd": 3.63, "Yb": 3.63}, "method": "Learned potentials made this structure. NEP89 quenched the two films, and PET-MAD relaxed them, and then, with every mass set to 25 u, melted the middle of the stack at 5000 K, held it at 3200 K for 4.5 ps, cooled it to 1400 K in 9 ps and then to 100 K, and relaxed it. r²SCAN in VASP at 420 eV (PAW, Γ point, dipole correction) then relaxed it for up to 12 steps, towards 0.12 eV/Å. Atoms tagged 0 stayed where the potentials put them, and those tagged 2 moved as one body. A threshold shift is the vacuum step of a blank, which is the same stack with a layer of HfO₂, less this stack's. The learned potential is poor for open 4f shells, so it melted Y in place of Gd, and only the DFT relaxation tells the two apart. There Gd is trivalent, with its 4f electrons held in the core, so their levels are left out of the gap. The learned potential is poor for open 4f shells, so it melted Lu in place of Yb, and only the DFT relaxation tells the two apart. There Yb is trivalent, with its 4f electrons held in the core, so their levels are left out of the gap. Our DFT code has no PAW file of Eu, Gd or Yb with 4f in the core, so VASP calculated these cells. The undoped ones are our DFT code's.", "check_against_measurements": "This method missed its check: for six elements, differences between mean shifts were 0.32 V off, where 0.25 was allowed and predicting no change gives 0.44. That supports a large change's direction, and not its size. The other quantities are unchecked. Measured with Gd alone, in other stacks: about −0.35 V from a cap of unknown dose, though +0.11 V without the gate's silicon overlayer (Caraveo-Frescas et al., Applied Physics Letters, 2012). No measured shift was compared for Yb.", "limits": "There is no silicon channel, gate metal or fixed charge, and the layer was put at the interface by hand. The potentials have no explicit long-range electrostatics. PET-MAD's energies favour large dipoles more than r²SCAN's do, so it probably exaggerates differences between layers. The slab's free faces can set its gap. The melt's height is fixed by an assumed volume for each oxide, which the added thickness mostly repeats.", "note": "This is one small glass. Its step scatters from glass to glass by 0.6 to 1.2 V, depending on the layer, so only the mean of many is a prediction. A state's shares are of its weight inside VASP's PAW spheres, and another division would give other shares.", "zero_of_the_shifts": "The blank only adds HfO₂ to HfO₂, which should shift nothing, yet its vacuum step lies 0.26 ± 0.05 V from that of the stack with no layer, for an unknown cause. So the zero of these shifts is unsure by about that much, and those from the blank were mostly more negative than the measured ones.", "threshold_shift_of_all_cells_V": {"mean": -0.424, "standard_error": 0.083, "cells": 128, "mean_from_the_stack_with_no_layer": -0.159}, "r2SCAN": {"vacuum_step_hafnia_less_silica_eV": -1.003, "slab_gap_eV": 4.412, "highest_filled_state_shares": {"O": 0.95, "Si": 0.0, "Hf": 0.05, "Gd": 0.0, "Yb": 0.0}, "lowest_empty_state_shares": {"O": 0.13, "Si": 0.0, "Hf": 0.84, "Gd": 0.01, "Yb": 0.02}, "threshold_shift_V": 0.235, "largest_force_left_eV_per_angstrom": 0.22, "dopants": {"Gd": {"effective_coordination_number": 5.31, "oxygen_bond_angstrom": 2.311, "share_of_its_oxygens_on_Si": 0.84, "share_of_its_oxygens_on_Hf": 0.32}, "Yb": {"effective_coordination_number": 5.54, "oxygen_bond_angstrom": 2.221, "share_of_its_oxygens_on_Si": 0.55, "share_of_its_oxygens_on_Hf": 0.59}}, "Si_O_Si_bridges": 35, "oxygens_on_one_Si": 27, "O_O_bonds": 0}, "structure_from_the_learned_potentials": {"cell_angstrom": [10.5, 10.5, 29.0], "elements": "O Si Si O O Si Si O O Si O O O O O O Si Si O O O O O Si O O O O O Si O O Si Si Si O O O O O Si O Si O O Si O Si O O O O O O Si Si Si O Si O Si O O O O O Si Si Si O O O O O Hf O O O O O Hf O Hf O Hf O O O O Hf O O O O O Hf O Hf Hf O Hf O O Hf Hf O O O O Hf O O Hf O O Hf Hf O Hf Hf O Hf Hf O O O Hf O O O O Hf O Hf O O Hf Hf O O O O O O Gd Gd O Yb O O O O O O Yb O O Gd O Yb O Yb Gd O", "tags": "10001001011011011111001100001111101001110010110010011001110010110010011122221221212122121122222112222121121211221221121211111121211221122211111111111111111111111111", "positions_angstrom": [[9.241, 5.425, 11.338], [0.858, 0.258, 6.474], [0.683, 7.931, 6.126], [0.767, 7.976, 7.756], [3.87, 1.908, 9.132], [5.648, 7.048, 6.38], [1.409, 3.101, 6.539], [2.252, 8.347, 12.49], [6.904, 7.275, 5.328], [2.395, 2.505, 9.524], [6.418, 10.37, 17.875], [8.52, 2.298, 8.001], [3.896, 3.69, 13.578], [4.756, 0.211, 10.852], [2.857, 6.079, 7.845], [8.752, 3.891, 13.332], [8.807, 3.202, 14.802], [2.357, 3.832, 13.915], [4.829, 8.208, 11.328], [1.575, 1.589, 10.661], [10.346, 3.455, 6.28], [1.143, 9.414, 5.592], [10.053, 3.627, 15.777], [9.738, 0.708, 18.93], [4.306, 6.373, 5.724], [8.108, 4.556, 6.78], [7.948, 8.412, 7.412], [8.141, 2.042, 5.528], [3.924, 10.259, 16.4], [7.681, 2.638, 9.4], [8.15, 3.041, 10.97], [6.916, 9.366, 11.971], [3.423, 7.513, 11.776], [8.178, 8.204, 5.792], [5.094, 1.671, 10.191], [1.36, 10.481, 7.996], [1.685, 6.778, 5.598], [2.573, 3.849, 10.455], [6.451, 9.212, 9.432], [6.0, 0.789, 15.209], [8.206, 0.493, 6.082], [6.148, 6.028, 7.528], [8.01, 4.427, 11.916], [6.993, 0.261, 7.176], [9.206, 1.211, 17.372], [4.748, 10.281, 14.958], [1.627, 2.932, 8.126], [8.802, 3.104, 6.605], [10.212, 9.313, 9.883], [5.395, 8.51, 7.11], [6.852, 3.969, 9.031], [5.215, 2.81, 11.252], [8.838, 1.55, 14.695], [9.749, 0.4, 6.596], [2.838, 5.842, 6.251], [9.686, 0.112, 14.423], [5.748, 9.462, 10.876], [2.246, 8.411, 9.5], [6.639, 9.308, 7.845], [1.596, 1.596, 5.906], [9.806, 5.412, 9.747], [2.412, 4.269, 5.966], [3.176, 6.414, 10.552], [6.591, 1.449, 9.543], [9.667, 7.594, 5.602], [8.064, 9.692, 5.087], [2.201, 6.766, 9.238], [0.899, 9.18, 8.847], [7.376, 5.182, 8.097], [8.545, 6.015, 8.898], [10.188, 3.895, 9.568], [0.691, 6.274, 9.692], [4.564, 6.558, 22.102], [4.234, 8.308, 23.913], [3.085, 10.058, 23.487], [7.043, 4.808, 23.866], [0.721, 0.262, 14.914], [9.487, 8.311, 23.91], [7.085, 10.061, 21.907], [3.21, 7.032, 16.268], [0.422, 1.308, 22.38], [0.606, 4.816, 20.306], [5.678, 4.807, 22.388], [0.259, 7.321, 14.747], [3.088, 3.058, 23.484], [1.79, 4.813, 23.863], [8.098, 4.395, 18.426], [7.091, 6.552, 21.905], [5.859, 1.307, 20.219], [7.273, 1.304, 16.623], [4.561, 3.058, 22.094], [4.56, 10.061, 22.102], [9.813, 6.562, 22.097], [1.789, 1.308, 23.853], [9.486, 4.813, 23.913], [5.55, 6.625, 19.593], [0.762, 0.16, 18.161], [8.341, 6.558, 23.49], [5.676, 1.31, 22.392], [9.484, 1.304, 23.908], [8.34, 3.059, 23.495], [6.917, 6.403, 15.053], [1.836, 3.062, 21.9], [3.101, 4.693, 17.209], [4.368, 8.321, 17.116], [7.092, 3.059, 21.909], [3.546, 9.521, 18.678], [9.812, 3.062, 22.105], [2.167, 4.546, 15.389], [8.909, 7.511, 15.076], [9.806, 10.058, 22.092], [7.045, 8.308, 23.859], [7.034, 3.047, 19.673], [1.836, 10.055, 21.9], [1.84, 6.558, 21.9], [1.769, 3.002, 19.775], [1.813, 6.36, 19.713], [4.23, 1.313, 23.913], [7.142, 10.164, 19.776], [3.088, 6.557, 23.488], [2.983, 4.506, 19.285], [1.931, 10.072, 19.71], [9.956, 4.708, 17.579], [6.016, 8.44, 20.253], [3.71, 6.944, 19.02], [8.408, 1.574, 19.692], [0.427, 4.812, 22.386], [6.093, 7.08, 17.749], [1.793, 8.31, 23.857], [1.474, 2.496, 13.548], [0.452, 3.076, 18.256], [8.34, 10.058, 23.489], [7.042, 1.312, 23.868], [6.874, 5.296, 16.661], [9.009, 9.763, 19.286], [4.233, 4.804, 23.908], [0.426, 8.312, 22.382], [5.674, 8.309, 22.388], [1.136, 5.814, 17.853], [0.368, 1.202, 20.235], [4.996, 4.79, 16.956], [2.979, 1.383, 19.81], [7.482, 3.444, 15.72], [2.938, 2.63, 17.308], [8.999, 8.868, 11.603], [0.645, 3.533, 11.544], [5.26, 8.694, 15.002], [4.321, 4.547, 11.749], [3.756, 0.134, 13.76], [9.931, 10.361, 12.828], [8.866, 6.161, 16.666], [6.617, 5.211, 12.109], [6.219, 2.459, 17.894], [8.783, 9.531, 15.223], [6.168, 7.369, 13.322], [4.057, 6.558, 12.974], [1.094, 8.223, 20.12], [0.969, 1.72, 16.54], [8.356, 7.507, 13.171], [2.158, 6.724, 14.369], [1.676, 5.001, 12.952], [4.404, 1.113, 18.215], [1.903, 0.32, 12.796], [5.886, 4.74, 20.216]]}, "structure_after_r2SCAN": {"cell_angstrom": [10.5, 10.5, 29.0], "elements": "O Si Si O O Si Si O O Si O O O O O O Si Si O O O O O Si O O O O O Si O O Si Si Si O O O O O Si O Si O O Si O Si O O O O O O Si Si Si O Si O Si O O O O O Si Si Si O O O O O Hf O O O O O Hf O Hf O Hf O O O O Hf O O O O O Hf O Hf Hf O Hf O O Hf Hf O O O O Hf O O Hf O O Hf Hf O Hf Hf O Hf Hf O O O Hf O O O O Hf O Hf O O Hf Hf O O O O O O Gd Gd O Yb O O O O O O Yb O O Gd O Yb O Yb Gd O", "tags": "10001001011011011111001100001111101001110010110010011001110010110010011122221221212122121122222112222121121211221221121211111121211221122211111111111111111111111111", "positions_angstrom": [[9.219, 5.429, 11.256], [0.858, 0.258, 6.474], [0.683, 7.931, 6.126], [0.767, 7.976, 7.756], [3.866, 1.829, 9.071], [5.648, 7.048, 6.38], [1.409, 3.101, 6.539], [2.156, 8.135, 12.438], [6.904, 7.275, 5.328], [2.391, 2.408, 9.482], [6.339, 10.081, 17.415], [8.52, 2.298, 8.001], [3.896, 3.481, 13.415], [4.773, 0.167, 10.784], [2.857, 6.079, 7.845], [8.832, 3.851, 13.185], [8.82, 3.096, 14.631], [2.38, 3.639, 13.819], [4.673, 8.14, 11.125], [1.539, 1.462, 10.568], [10.346, 3.455, 6.28], [1.143, 9.414, 5.592], [10.021, 3.557, 15.61], [9.674, 0.482, 18.458], [4.306, 6.373, 5.724], [8.108, 4.556, 6.78], [7.948, 8.412, 7.412], [8.141, 2.042, 5.528], [3.934, 10.208, 16.032], [7.666, 2.616, 9.372], [8.206, 3.0, 10.908], [6.779, 9.114, 11.978], [3.37, 7.386, 11.701], [8.178, 8.204, 5.792], [5.108, 1.612, 10.12], [1.36, 10.481, 7.996], [1.685, 6.778, 5.598], [2.546, 3.712, 10.46], [6.503, 9.169, 9.44], [6.051, 0.611, 14.721], [8.206, 0.493, 6.082], [6.148, 6.028, 7.528], [8.022, 4.399, 11.837], [6.993, 0.261, 7.176], [9.159, 1.05, 16.941], [4.754, 10.15, 14.599], [1.627, 2.932, 8.126], [8.802, 3.104, 6.605], [10.221, 9.324, 9.867], [5.395, 8.51, 7.11], [6.852, 3.969, 9.031], [5.269, 2.785, 11.134], [8.884, 1.454, 14.395], [9.749, 0.4, 6.596], [2.838, 5.842, 6.251], [9.603, -0.061, 14.202], [5.675, 9.36, 10.841], [2.246, 8.399, 9.493], [6.639, 9.308, 7.845], [1.596, 1.596, 5.906], [9.805, 5.41, 9.688], [2.412, 4.269, 5.966], [3.102, 6.295, 10.487], [6.603, 1.407, 9.473], [9.667, 7.594, 5.602], [8.064, 9.692, 5.087], [2.165, 6.757, 9.199], [0.899, 9.18, 8.847], [7.376, 5.182, 8.097], [8.535, 6.044, 8.867], [10.189, 3.903, 9.479], [0.651, 6.304, 9.645], [4.439, 6.298, 21.6], [4.109, 8.047, 23.41], [2.96, 9.798, 22.985], [6.918, 4.548, 23.364], [0.66, 0.001, 14.636], [9.362, 8.051, 23.408], [6.96, 9.801, 21.405], [3.355, 6.772, 15.959], [0.297, 1.048, 21.878], [0.288, 4.728, 19.69], [5.553, 4.547, 21.886], [0.209, 7.188, 14.706], [2.963, 2.797, 22.982], [1.666, 4.553, 23.361], [8.031, 4.128, 18.148], [6.966, 6.292, 21.403], [5.756, 1.006, 19.743], [7.238, 1.031, 16.228], [4.436, 2.798, 21.592], [4.435, 9.801, 21.6], [9.688, 6.301, 21.595], [1.664, 1.048, 23.351], [9.361, 4.553, 23.411], [5.467, 6.303, 19.095], [0.723, -0.022, 17.692], [8.216, 6.298, 22.988], [5.551, 1.05, 21.889], [9.359, 1.044, 23.406], [8.215, 2.799, 22.993], [6.949, 6.212, 14.881], [1.711, 2.802, 21.398], [3.171, 4.744, 17.077], [4.452, 8.2, 16.754], [6.967, 2.798, 21.406], [3.47, 9.278, 18.248], [9.687, 2.802, 21.602], [2.273, 4.328, 15.294], [8.866, 7.383, 15.023], [9.681, 9.798, 21.59], [6.92, 8.048, 23.356], [6.936, 2.765, 19.243], [1.711, 9.795, 21.397], [1.715, 6.298, 21.398], [1.82, 2.696, 19.27], [1.716, 6.206, 19.315], [4.106, 1.052, 23.41], [7.077, 9.863, 19.306], [2.963, 6.297, 22.986], [2.852, 4.392, 19.134], [1.829, 9.83, 19.231], [9.977, 4.565, 17.599], [5.898, 8.153, 19.781], [3.617, 6.665, 18.551], [8.29, 1.272, 19.253], [0.302, 4.552, 21.883], [6.108, 7.05, 17.368], [1.668, 8.05, 23.355], [1.464, 2.298, 13.586], [0.358, 2.817, 17.923], [8.214, 9.797, 22.987], [6.917, 1.052, 23.365], [6.957, 5.07, 16.452], [8.936, 9.512, 18.755], [4.108, 4.544, 23.405], [0.301, 8.052, 21.88], [5.549, 8.049, 21.886], [1.2, 5.663, 17.441], [0.279, 0.946, 19.773], [5.129, 4.755, 17.235], [2.916, 1.06, 19.468], [7.424, 3.29, 15.43], [2.904, 2.568, 17.285], [8.866, 8.613, 11.421], [0.531, 3.371, 11.487], [5.242, 8.552, 14.74], [4.269, 4.456, 11.642], [3.733, -0.087, 13.404], [9.762, 10.163, 12.606], [8.835, 5.991, 16.595], [6.619, 5.164, 12.004], [6.15, 2.176, 17.455], [8.663, 9.429, 15.06], [6.179, 7.181, 13.2], [4.052, 6.428, 12.856], [0.945, 8.023, 19.676], [0.979, 1.695, 16.085], [8.372, 7.349, 13.114], [2.074, 6.538, 14.247], [1.648, 4.8, 12.88], [4.359, 0.89, 17.876], [1.791, 0.06, 12.583], [5.798, 4.447, 19.804]]}, "run_times": ["melt and quench of 2 cells with the learned potential PET-MAD, 64 runs (164 atoms): 2,868 to 4,470 s each on 4 vCPUs (AMD EPYC, Intel Xeon).", "r²SCAN relaxation in VASP, 128 runs (164 atoms): 917 to 5,126 s each on 16 vCPUs (AMD EPYC, Intel Xeon).", "HSE06 single point in VASP, 4 runs (164 atoms): 1,371 to 2,022 s each on 16 vCPUs (AMD EPYC, Intel Xeon)."]}